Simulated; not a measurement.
{"formula": "Ni2TiGa", "space_group": "Fm-3m", "property": "relaxed structure and ground state", "method": {"name": "r²SCAN0", "program": "dft", "in_general": "The crystal is relaxed with density functional theory in a plane-wave PAW code, using r²SCAN0, a hybrid of r²SCAN with a quarter of exact exchange, with spin. DFT starts from a learned potential's guess (PET-MAD or PET-OMat) where that lies near the starting structure, and from the starting structure too where the guess goes far. A few collinear magnetic orders are tried wherever a moment survives, and the relaxation keeps the starting symmetry unless such an order lowers it. All this is at 0 K, for perfectly ordered crystals, without zero-point energy, spin–orbit coupling, a Hubbard U or long-range dispersion forces. Here r²SCAN relaxes each crystal first and searches its magnetic orders. r²SCAN0 then relaxes it again on a coarser k-mesh, and its energy is corrected to the usual mesh by the change that r²SCAN shows between the two. In HSE06, where we tested it, that leaves an error of about 2 meV per atom in an insulator, and up to 20 in a metal. Where both functionals give a crystal no moments and a gap of over 0.15 eV, and r²SCAN shows that the coarser mesh displaces its structure, that is corrected in the same way.", "caveats": ["Elemental Ni's magnetic order and energy are in doubt, since its d orbitals have several states. In our tests in HSE06, a ferromagnet of lower symmetry lay 0.05 eV per atom below the cubic one that was compared."]}, "notes": ["r²SCAN0 began from r²SCAN's result, and ran on a coarser k-mesh. Its energy is corrected to the usual mesh by the change that r²SCAN shows between the two, which in a metal leaves it uncertain by 5 to 20 meV per atom.", "Elemental Ni's magnetic order and energy are in doubt, since its d orbitals have several states. In our tests in HSE06, a ferromagnet of lower symmetry lay 0.05 eV per atom below the cubic one that was compared."], "caution": "Some of these results are doubtful; see the notes after them.", "values": {"volume_Å3_per_atom": 12.23, "density_g_per_cm3": 7.98, "band_gap_eV": 0.0, "magnetic_order": "ferromagnetic", "net_spin_moment_μB_per_formula_unit": 1.1, "largest_atomic_spin_moment_μB": 0.37}, "structure": {"cell": {"a": 5.805}, "sites": [["Ni", "8c", 0.25, 0.25, 0.25], ["Ti", "4a", 0, 0, 0], ["Ga", "4b", 0.5, 0.5, 0.5]], "relaxed_in": "r²SCAN0", "starting_structure": "a measured one from the Crystallography Open Database", "before_relaxation": {"space_group": "Fm-3m", "cell": {"a": 5.88}, "sites": [["Ni", "8c", 0.25, 0.25, 0.25], ["Ti", "4a", 0, 0, 0], ["Ga", "4b", 0.5, 0.5, 0.5]]}}, "measured": ["Measured at an unlisted temperature: a = 5.880 Å (Dopovidi Akademii Nauk Ukrains'koi RSR, page 1329, 1962; COD 1522461). The relaxed volume is 3.8% smaller."], "notes_on_the_results": {"notes": ["Relaxed Ni₂TiGa: space group Fm-3m, 4 atoms in the primitive cell, 12.23 Å³ per atom, 7.98 g/cm³", "Neighbours: Ni has 4 Ti at 2.51 Å, 4 Ga at 2.51 Å and 6 Ni at 2.90 Å. Ti has 8 Ni at 2.51 Å and 6 Ga at 2.90 Å. Ga has 8 Ni at 2.51 Å and 6 Ti at 2.90 Å.", "Formation energy: −0.498 eV per atom, from fcc Ni (space group Fm-3m, antiferromagnetic in the lowest state that our search found in r²SCAN0, unlike the real metal), ω-Ti (space group P6/mmm; r²SCAN0 puts this form 25 meV per atom lower than hcp Ti) and α-Ga (space group Cmce).", "Magnetism: ferromagnetic, with a net moment of 1.10 μB per formula unit (μ₀M = 0.261 T). The moments within atomic spheres, whose radii are about 0.4 of each atom's shortest bond and so grow with it, are Ni 0.37, Ti 0.30 μB. r²SCAN gives smaller moments or none. These came from a start with parallel high spins in r²SCAN0, which ended 11 meV per atom below its run from r²SCAN's state, before any atom moved. Opposed spins of that size weren't tried, so they may lie lower.", "The d or f electrons can settle in several states. Started with a U on them, they end 9 meV per atom lower than from the usual start, before r²SCAN0 moves any atom, and that state is given. The U itself isn't in the result. In a metal so small a difference may come from the coarse k-mesh, so the other state may be the lower. In a magnetic alloy or element, r²SCAN0 has several states of the d orbitals, and one of lower symmetry may lie below this one. In our tests in HSE06 one did in four of eight such metals, by 0.04 to 0.21 eV per atom.", "r²SCAN had relaxed the crystal to 12.40 Å³ per atom.", "Band gap (r²SCAN0): none, so it is a metal."], "on_the_method": {"caveats": ["The U itself isn't in the result. In a metal so small a difference may come from the coarse k-mesh, so the other state may be the lower. In a magnetic alloy or element, r²SCAN0 has several states of the d orbitals, and one of lower symmetry may lie below this one. In our tests in HSE06 one did in four of eight such metals, by 0.04 to 0.21 eV per atom."]}}, "run_times": {"this_calculation": ["r²SCAN single point, 22 runs: from 3 s (4 atoms, 9×9×9 k-mesh, light settings) to 14 s (8 atoms, 432 k-points, spin-polarised, light settings) on 4 vCPUs, summing to 2.6 min.", "r²SCAN relaxation, 2 runs (4 atoms, 4 steps): 4 s (9×9×9 k-mesh) and 10 s (16×16×16 k-mesh) on 4 vCPUs (AMD EPYC).", "r²SCAN0 single point, 3 runs (4 atoms, 432 k-points): from 49 s to 3.3 min (spin-polarised) on 16 vCPUs (Intel Xeon), summing to 6.5 min.", "r²SCAN0 relaxation, 2 runs (4 atoms, 432 k-points, 4 steps): 1.8 min and 4.3 min (spin-polarised) on 16 vCPUs (AMD EPYC).", "Together these used 3.6 vCPU-hours."]}}